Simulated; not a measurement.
{"title": "Diffusion of Ta through NbAl₃, by Al vacancies", "series": ["Guests in NbAl₃, on the Al site", "Ta in intermetallic compounds, on a host atom's site"], "method": "Plane-wave PAW DFT in our DFT code, in a neutral periodic cell of the ideal crystal, of fixed size, at 0 K, with no zero-point energy or spin–orbit coupling. The learned potential PET-OMat-S 1.0 proposed starting structures, and gives none of the values. r²SCAN relaxed them with quicker settings: a 2×2×2 k-mesh, a smearing of 0.2 eV, coarser grids, larger cores for a host's late metals, and plane waves that fade out around 390 eV. r²SCAN's energies are single points at those structures, on a 6×6×5 mesh (interpolated from a coarser one) with that cutoff at 390 eV and a search for lower electronic and magnetic states, and are extrapolated from a smearing of 0.1 eV to none. PBEsol, RPBE and optB86b-vdW gave single points on the coarse mesh, with spin only where r²SCAN has moments and with those structures stretched to each one's own lattice, and take r²SCAN's correction for the mesh. Tantalum has 13 valence electrons.", "search": "The potential found 18 forms and tried 64 paths between them. r²SCAN then made 15 relaxations, screened the saddles that could matter by single points, and made 4 climbing-image elastic bands, from bent starts. No saddle's vibrations were calculated. The search allows one vacancy, within 5.2 Å of the guest, and at most one host atom on a wrong site, so it leaves out clusters of vacancies. This is diffusion through the perfect lattice, while in a real film grain boundaries are often much faster.", "definitions": "The migration barrier is the highest saddle of the lowest path found on which the guest can travel without end, over the defect's lowest form. The pair has to travel as a whole, so the vacancy must also get round the guest, or leave it and come back. A binding energy is positive where the two attract. The activation energies are the highest saddle over the lone guest on its site, with and without the cost of making the vacancy, and hold at low temperature while few guests are paired. But where a vacancy costs less than the binding energy, most guests on these sites are paired in equilibrium, so the one with equilibrium vacancies counts from the pair, and equals the migration barrier. Clusters aren't allowed for. A guest that prefers another sort of site has to pay that difference too. A removed host atom goes to a reservoir at either of two limits. Each is where the host meets that pure element (body-centred cubic Nb; face-centred cubic Al) or, if that comes first, where the other element's vacancies cost nothing. Each method has its own limits, which are named as in r²SCAN. These are outer bounds, which ignore antisites, the host's other compounds and any that the guest would form. A relaxation volume is by how much the defect would swell the crystal at a fixed shape (which the bulk modulus also assumes), and directions are on the conventional cell's three axes.", "known_errors": "Against measurements, the main method's activation energies with equilibrium vacancies, taken at a pure element's chemical potential or midway between the two and not at these records' narrower limits, were 51% off on average (2.25 eV, and at worst 101% too high, for Mo in MoSi₂) for 10 cases in TiC, ZrC, NbC, NiAl, MoSi₂, TiSi₂, CoSi₂ and TiN, and 9 were too high. That misses our mark for the values. The other functionals erred alike. The cell's size and the search's limits explain a part. The rest, which wasn't tested, is probably that real samples are off stoichiometry, and diffuse by clusters of defects or along boundaries. So diffusion in a real film may be many decades faster. The barrier wasn't checked apart from the other terms. In tests, a final mesh 1.6 times as dense moved 9 barriers by 0.01 eV on average (0.4% of their size, and 0.03 eV at most), and 21 vacancies' formation energies by 0.03 eV on average (1.4% of their size, and 0.13 eV at most). Cells of twice the size moved 14 barriers by 0.09 eV on average (3.0% of their size, and 0.39 eV at most), and 12 vacancies' formation energies by 0.07 eV on average (2.3% of their size, and 0.29 eV at most). VASP in our DFT code's place moved 7 barriers by 0.01 eV on average (0.3% of their size, and 0.02 eV at most), and 4 vacancies' formation energies by 0.01 eV on average (0.3% of their size, and 0.02 eV at most). The search can miss a lower path or form. Of 53 routes that a test searched again, twice as hard and with other potentials, 4 ended with a saddle or a resting form over 0.1 eV lower, and 2 with one that much higher, by up to 23% of the barrier. Binding energies are less sure in proportion. The denser mesh moved 7 of them by 0.03 eV on average (9% of their size, and 0.06 eV at most), and the larger cells moved 10 by 0.04 eV (10%, and 0.14 eV at most).", "doubts": ["Some of these results are doubtful; see the notes after them."], "host": {"name": "NbAl₃", "structure": "TiAl₃ type", "space_group": "I4/mmm (139)", "r²SCAN lattice constants, Å": [3.835, 3.835, 8.579], "r²SCAN bulk modulus, GPa": 136, "supercell": "108 sites, at least 11.5 Å from their images", "formation energy, eV per atom": {"r²SCAN": -0.48, "PBEsol": -0.42, "RPBE": -0.42, "optB86b-vdW": -0.42}, "r²SCAN mean Bader charges, e": {"Nb": -0.58, "Al": 0.19}, "r²SCAN chemical potentials, in eV from the pure elements'": {"Nb-rich": {"Nb": 0.0, "Al": -0.64}, "Al-rich": {"Nb": -1.93, "Al": 0.0}}}, "values": {"migration barrier, eV": {"r²SCAN": 1.42, "PBEsol": 1.24, "RPBE": 1.22, "optB86b-vdW": 1.2}, "vacancy's formation energy, eV": {"against pure Al": {"r²SCAN": 2.42, "PBEsol": 2.29, "RPBE": 2.06, "optB86b-vdW": 2.18}, "Nb-rich": {"r²SCAN": 1.78, "PBEsol": 1.73, "RPBE": 1.5, "optB86b-vdW": 1.62}, "Al-rich": {"r²SCAN": 2.42, "PBEsol": 2.29, "RPBE": 2.06, "optB86b-vdW": 2.18}}, "activation energy with equilibrium vacancies, eV": {"Nb-rich": {"r²SCAN": 2.76, "PBEsol": 2.56, "RPBE": 2.33, "optB86b-vdW": 2.42}, "Al-rich": {"r²SCAN": 3.4, "PBEsol": 3.13, "RPBE": 2.89, "optB86b-vdW": 2.98}}, "binding energy of the lowest pair, eV": {"r²SCAN": 0.45, "PBEsol": 0.41, "RPBE": 0.38, "optB86b-vdW": 0.4}, "activation energy at a fixed concentration of vacancies, eV": {"r²SCAN": 0.98, "PBEsol": 0.84, "RPBE": 0.83, "optB86b-vdW": 0.8}, "the path's highest hop that moves the guest": {"in which": "the guest moves 1.84 Å", "its top over the lowest pair, eV": {"r²SCAN": 1.16, "PBEsol": 1.04, "RPBE": 1.05, "optB86b-vdW": 1.04}}, "directions": "That barrier is for travel within the (0 0 1) plane or any equivalent. A vacancy that goes further than 5.2 Å from the guest wasn't tried, and might open more directions at that barrier.", "migration barrier in all three dimensions (an upper bound), eV": {"r²SCAN": 1.91, "PBEsol": 1.74, "RPBE": 1.69, "optB86b-vdW": 1.71}, "agreement": "r²SCAN, PBEsol, RPBE and optB86b-vdW put the migration barrier from 1.20 to 1.42 eV, a spread of 15% of r²SCAN's value."}, "rates": {"about": "Each is log₁₀ of a rate in s⁻¹, as ν exp(−E/kT) with that functional's energy. ν is 4.6 THz, the frequency in a sine-shaped well of the limiting hop's r²SCAN height, length and mass. That leaves out the entropy and the number of equivalent hops, which can add two or more decades, and an error of 0.1 eV is 0.75 decades at 400 °C.", "one pair's passages over the highest saddle": {"100 °C": {"r²SCAN": -6.6, "PBEsol": -4.1, "RPBE": -3.8, "optB86b-vdW": -3.6}, "400 °C": {"r²SCAN": 2.0, "PBEsol": 3.4, "RPBE": 3.6, "optB86b-vdW": 3.7}, "800 °C": {"r²SCAN": 6.0, "PBEsol": 6.8, "RPBE": 6.9, "optB86b-vdW": 7.0}}}, "the lowest form, in r²SCAN": {"form": "The guest is on a site of Al, 0.04 Å from its centre. Empty site: Al (3.8 Å from the guest).", "guest's nearest atoms' distances, Å": {"Nb": [2.75, 2.75, 2.79, 2.79], "Al": [2.83, 2.83, 2.87, 2.87, 2.87, 2.87, 2.9, 2.9]}, "guest's Bader charge, e": -0.14, "guest's Bader volume, Å³": 19.2, "guest's moment, μB": 0.0, "relaxation volume, Å³": 2.4, "atoms around the guest (x y z from it, Å)": "Nb -1.99 -1.89 0.00; Nb 2.00 -1.89 0.00; Nb 1.96 1.99 0.00; Nb -1.96 1.99 0.00; Al 0.00 -1.94 -2.06; Al 0.00 -1.94 2.06; Al -1.94 0.03 -2.12; Al 1.94 0.03 -2.12; Al -1.94 0.03 2.12; Al 1.94 0.03 2.12; Al 0.00 1.98 -2.12; Al 0.00 1.98 2.12"}, "the highest saddle, in r²SCAN": {"on a hop in which": "an atom of Al moves 2.34 Å", "that atom's nearest atoms' distances, Å": {"Nb": [2.62, 2.65], "Al": [2.64, 2.66, 2.84, 2.88, 3.04], "Ta": [2.89]}, "guest's nearest atoms' distances, Å": {"Al": [2.76, 2.76, 2.84, 2.89, 2.89, 2.9, 2.94, 2.95, 3.54], "Nb": [2.8, 2.83, 2.92, 2.93]}, "guest's Bader charge, e": -0.11, "guest's Bader volume, Å³": 20.0, "guest's moment, μB": 0.0, "relaxation volume, Å³": 3.5, "atoms around the guest (x y z from it, Å)": "Al 2.01 -1.89 -0.01; Al -1.79 2.10 0.00; Nb -1.75 0.18 -2.18; Nb 0.18 -1.75 2.22; Al -1.78 0.12 2.21; Al -0.91 -2.74 0.00; Al 2.04 2.05 0.00; Al 0.13 -1.80 -2.26; Nb 2.03 0.13 -2.10; Nb 0.14 2.04 2.10; Al 2.07 0.13 2.08; Al 0.14 2.08 -2.09"}, "path": {"about": "Energies here are r²SCAN's with the quicker settings, over form A, which is the lowest with the final ones. These hops can be repeated without end, and each round advances the guest by 1.92 Å along [0 1 0] on average.", "forms": {"A": {"energy, eV": 0.0, "form": "The guest is on a site of Al, 0.04 Å from its centre. Empty site: Al (3.8 Å from the guest)."}, "B": {"energy, eV": 0.83, "form": "The guest is on a site of Al, 0.44 Å from its centre. Empty site: Al (2.3 Å from the guest)."}, "C": {"energy, eV": 0.93, "form": "The guest is on a site of Al, 0.04 Å from its centre. Empty site: Al (3.8 Å from the guest)."}}, "hops": [{"from": "B", "to": "C", "in which": "an atom of Al moves 2.34 Å", "top, eV": 1.48}, {"from": "C", "to": "B", "in which": "an atom of Al moves 2.34 Å", "top, eV": 1.48}, {"from": "B", "to": "B", "in which": "the guest moves 1.84 Å", "top, eV": 1.16}]}, "notes_on_the_results": {"doubts": ["A host atom's hop limits the path, and atoms can take wrong sites well under its top. Cycles with two host atoms on wrong sites weren't tried, so the barrier is an upper bound."]}, "run_times": ["r²SCAN relaxation of the perfect supercell, in our DFT code (108 atoms): 38 s on 16 vCPUs (AMD EPYC).", "r²SCAN single points at the full cutoff, on the fine mesh with a search for lower electronic states, and on the coarse mesh, in our DFT code, 8 runs (107 to 108 atoms): 20 to 39 s each on one H100.", "single points in PBEsol, RPBE, optB86b-vdW, in our DFT code, 4 runs (107 to 108 atoms): 9 to 40 s each on one H100.", "relaxations of a reference crystal or molecule in each functional, in our DFT code, 8 runs (1 to 4 atoms): 5 to 50 s each on 8 vCPUs (AMD EPYC, Intel Xeon).", "a search for forms and paths with the learned potential PET-OMat-S 1.0, which only proposes structures (107 atoms): 271 s on 8 vCPUs (Intel Xeon).", "a stretch of the search for the lowest path, which is many r²SCAN relaxations and elastic bands, in our DFT code (107 atoms): 149 s on one H100.", "a search for single sites' forms with the learned potential PET-OMat-S 1.0, which only proposes structures, 2 runs (107 to 108 atoms): 55 to 276 s each on 4 vCPUs (AMD EPYC).", "r²SCAN relaxations of one site, in our DFT code, 2 runs (107 to 108 atoms): 128 to 272 s each on 8 vCPUs (AMD EPYC, Intel Xeon)."]}